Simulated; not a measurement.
{"formula": "YFe2B2C", "space_group": "I4/mmm", "property": "Bader charges", "method": {"name": "r²SCAN, with Bader's analysis of the density", "program": "our DFT code", "known_error": "In our tests on over 100 crystals, our DFT code's and VASP's mean charges of an element differed by 0.01 e in the median, and by about 0.3 e at most, in perchlorates, where our DFT code's match a calculation with all the electrons."}, "notes": ["A Bader charge is not an oxidation state: in a salt it's usually smaller, and in an alloy it also counts how the atoms share the space.", "Our own script averages the atoms' charges, and gives any maximum of the density on a bond between two like atoms of a non-metal or metalloid to those atoms.", "Electrons between the atoms, as in an electride, count as an atom's unless the density has a maximum there.", "The remaining notes are on the crystal's structure and ground state.", "r²SCAN puts the magnetic metals Cr, Fe and Co too low in energy beside many of their compounds, so one that has been made can seem unstable, most of all where that element is among its competing phases.", "r²SCAN can give a metal moments that are too large, or that the real one lacks, and can choose the wrong order."], "structure": {"cell": {"a": 3.489, "c": 11.201}, "sites": [["Y", "2a", 0, 0, 0], ["Fe", "4d", 0, 0.5, 0.25], ["B", "4e", 0, 0, 0.3688], ["C", "2b", 0, 0, 0.5]], "relaxed_in": "r²SCAN", "starting_structure": "a calculated one from the Alexandria database"}, "values": {"mean_charges_e": {"Y": 1.86, "Fe": 0.21, "B": 0.17, "C": -2.62}, "mean_basin_volumes_Å3": {"Y": 13.2, "Fe": 12.2, "B": 8.1, "C": 14.4}}, "ground_state": {"method": "r²SCAN", "program": "our DFT code", "energy_above_hull_meV_per_atom": 60, "magnetic_order": "antiferromagnetic"}, "run_times": {"this_property": ["Our DFT code, r²SCAN single point with Bader charges (12 atoms, 588 k-points, spin-polarised): 32 s on 16 vCPUs (Intel Xeon)."]}}